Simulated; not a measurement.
{"formula": "HfCuSn", "space_group": "P6_3mc", "property": "electron–phonon coupling and superconductivity", "method": {"name": "Harmonic phonons and their coupling to the electrons by linear response in PBEsol, with spin–orbit coupling, and then the isotropic Eliashberg equations, with an assumed μ* of 0.13, the conventional value (arXiv:cond-mat/9604124), which we take at the phonons' root mean square energy", "program": "dft", "known_error": "In our tests on 11 heavy superconductors it gave 0.4 to 3.4 times the measured transition temperatures, and typically 0.8 times."}, "notes": ["The mesh of phonons stands for a supercell 13 Å wide. The electrons' smearing of 0.4 eV, with which the phonons were calculated, can hide a weak charge-density wave. For the sums over the Fermi surface, the phonons and their coupling were interpolated onto a much denser mesh.", "With an eighth of the points on the mesh for the Fermi surface, λ comes out within 1%. The full mesh's density of states is within 3% of the converged one. The phonons' own mesh wasn't refined. At q = (0.5, 0, 0) and q = (0.5, 0, 0.5) in the reciprocal axes of the cell that is given, where a distortion would double the primitive cell, the phonons are merely interpolated, so an instability there could be missed.", "A transition temperature of zero means that none was found down to 0.1 K.", "It's in PBEsol since we don't run r²SCAN's linear response with spin–orbit coupling."], "caution": "Some of these results are doubtful; see the notes after them.", "values": {"electron_phonon_coupling_lambda": 0.27, "lambda_by_the_element_that_moves": {"Hf": 0.11, "Cu": 0.08, "Sn": 0.07}, "three_lowest_branches_share_of_lambda_percent": 31, "most_strongly_coupled_share_of_the_zone_that_gives_half_of_lambda_percent": 19, "superconducting_temperature_K": 0.0, "superconducting_temperature_at_other_mu_star_K": {"0.10": 0, "0.16": 0}, "superconducting_temperature_anisotropic_K": 0.0, "sommerfeld_coefficient_with_phonon_enhancement_mJ_per_K2_per_mol_of_formula_units": 3.0, "states_of_both_spins_at_fermi_level_per_eV_per_atom": 0.34, "plasma_energy_eV": 2.9, "root_mean_square_fermi_speed_1e6_m_per_s": 0.42, "coupling_weighted_logarithmic_mean_phonon_energy_meV": 12, "coupling_weighted_root_mean_square_phonon_energy_meV": 14, "lambda_times_mean_square_phonon_energy_meV2": 53, "phonon_energy_below_which_half_of_lambda_lies_meV": 12, "highest_phonon_energy_meV": 28}, "structure": {"cell": {"a": 4.446, "c": 6.431}, "sites": [["Hf", "2a", 0, 0, 0], ["Cu", "2b", "1/3", "2/3", 0.184], ["Sn", "2b", "1/3", "2/3", 0.7555]], "relaxed_in": "r²SCAN", "starting_structure": "a calculated one from the Materials Project"}, "ground_state": {"method": "r²SCAN", "program": "dft", "energy_above_hull_meV_per_atom": 0, "magnetic_order": "none"}, "notes_on_the_results": {"notes": ["The values aren't for the structure given, but for the one to which it relaxes again in PBEsol without spin–orbit coupling, where its volume is 2.3% smaller."]}, "run_times": {"this_property": ["PBEsol single point, 2 runs (6 atoms): 5 s (100 k-points) and 15 s (968 k-points) on 4 vCPUs (Intel Xeon 6975P-C).", "PBEsol relaxation (6 atoms, 486 k-points, 6 steps): 7 s on 16 vCPUs (AMD EPYC).", "PBEsol+SOC DFPT electron–phonon coupling with its ground state, Boltzmann resistivity and Eliashberg equations (6 atoms, 486 k-points, 18-point q-mesh, 9,216-point fine k- and q-mesh): 46 min on 60 vCPUs (Intel Xeon).", "Together these used 46 vCPU-hours."]}}